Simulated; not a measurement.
{"formula": "Sr2CaTe3", "space_group": "P-3m1", "property": "Bader charges", "method": {"name": "r²SCAN+rVV10, with Bader's analysis of the density", "program": "our DFT code", "known_error": "In our tests on over 100 crystals, our DFT code's and VASP's mean charges of an element differed by 0.01 e in the median, and by about 0.3 e at most, in perchlorates, where our DFT code's match a calculation with all the electrons."}, "notes": ["A Bader charge is not an oxidation state: in a salt it's usually smaller, and in an alloy it also counts how the atoms share the space.", "Our own script averages the atoms' charges, and gives any maximum of the density on a bond between two like atoms of a non-metal or metalloid to those atoms.", "The values leave out spin–orbit coupling.", "The remaining notes are on the crystal's structure and ground state.", "The gap in r²SCAN+rVV10 is typically 20 to 30% too narrow, by our tests.", "With spin–orbit coupling a gap in r²SCAN+rVV10 is usually too narrow, so it needn't be nearer the real one than the gap without."], "values": {"mean_charges_e": {"Sr": 1.48, "Ca": 1.49, "Te": -1.48}, "mean_basin_volumes_Å3": {"Sr": 20.4, "Ca": 15.1, "Te": 51.9}}, "structure": {"cell": {"a": 4.637, "c": 11.369}, "sites": [["Sr", "2d", "1/3", "2/3", 0.3283], ["Ca", "1a", 0, 0, 0], ["Te", "1b", 0, 0, 0.5], ["Te", "2d", "1/3", "2/3", 0.8442]], "relaxed_in": "r²SCAN+rVV10", "starting_structure": "a calculated one from the Open Quantum Materials Database"}, "ground_state": {"method": "r²SCAN+rVV10", "program": "our DFT code", "energy_above_hull_meV_per_atom": 6, "magnetic_order": "none"}, "run_times": {"this_property": ["Our DFT code, r²SCAN+rVV10 single point with Bader charges (6 atoms, 243 k-points): 17 s on 4 vCPUs (AMD EPYC)."]}}